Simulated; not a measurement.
{"material": "amorphous Al₀.₉Ti₀.₁O₁.₁₃N₀.₂₈ on GaN", "family": "amorphous insulators on GaN and silicon carbide", "design": {"channel": "GaN", "host": "Al", "guest": "Ti", "share": 0.1, "nitrogen": 0.2}, "what": "one periodic stack of amorphous Al₀.₉Ti₀.₁O₁.₁₃N₀.₂₈ and GaN(0001), with two interfaces", "formula": "Al49Ga120Ti5H18N137O67", "method": "Quenched from the melt with the learned potential PET-MAD, and partly relaxed in r²SCAN with the channel's inner planes held. The barriers use this stack's line-up, HSE06 edges for the channel, and dielectric-dependent PBE0 edges for the vibrating glass. The channel is two mirrored halves, whose backs are capped with hydrogen and face each other across a gap.", "check_against_measurements": {"summary": "Barriers for holes were compared with 18 photoemission values from three groups, mostly of simple oxides on GaN. A change of insulator within one group's values was 0.63 eV off, against 1.03 eV for predicting no change, but among the metal oxides alone it was hardly better than predicting no change. Barriers for electrons failed the same check (1.6 eV off, no better than no change), and oxynitrides, the interface's own dipole and the other properties are unchecked.", "properties": {"barrier for holes": {"bar": "missed, with an error in a change of 0.63 eV, where 0.5 was allowed and predicting no change gives 1.03", "least_change_taken_as_resolved": "0.65 eV"}}, "failed": {"barrier for electrons": "an error in a change of 1.63 eV, against a bar of 0.50 and 1.60 for predicting no change"}}, "known_limit": "Against 12 measured cases on GaN and SiC, ten of this method's conduction edges were within about 0.8 eV, as often high as low. MgO's was about 3 eV too low, and that of an oxide of Al and Ti 1.5 eV too high. So a change in the barrier for electrons between insulators was no better than predicting none.", "caveats": ["By our own rule, a cell is partly crystallised if its cations' strongest Bragg peak is over half a perfect crystal's. Glassy ones have 0.15 to 0.4 of it, and some lie between.", "The hybrid's gaps of these glasses can miss those of real films by about 2 eV either way. Silica's is 9.9 eV against a measured 8.9 (Afanas'ev and Stesmans, 2000), and MgO's barriers on GaN are 2.3 eV for holes and 0.1 for electrons, against a measured 1.2 and 2.8 (Supardan and colleagues, 2019)."], "why_null": "On GaN, this method put the conduction edge about 3 eV too low for MgO, and 1.5 eV too high for an oxide of Al and Ti, so it gives no barrier for electrons for insulators like those.", "against_photoemission": "This very pair wasn't compared. In the check's Al₂O₃ on GaN, the insulator's conduction edge over the channel's valence edge is 0.13 eV above the median of 3 series of measurements (whose values span 0.8 eV), and the barrier for holes is within 0.1 eV of the median of 2 series of measurements (whose values span 0.8 eV). Nitrogen moves the valence edge, and this design may miss by another amount.", "quench_ps": 13.8, "partly_crystallised": false, "strongest_bragg_peak_of_the_cations": 0.289, "barriers_ev": {"electrons": null, "holes": 0.905}, "r2scan_gap_at_one_k_point_ev": 1.605, "largest_force_left_ev_angstrom": 0.08, "structure_from_learned_potential": {"lattice_angstrom": [[9.567, 5.524, 0.0], [-9.567, 5.524, 0.0], [0.0, 0.0, 45.715]], "sites_fractional": [["Ga", 0.9971, 0.4923, 0.6125], ["Ga", 0.1653, 0.8285, 0.617], ["Ga", 0.9945, 0.9952, 0.6137], ["Ga", 0.1615, 0.3262, 0.6119], ["Ga", 0.3343, 0.6667, 0.6129], ["Ga", 0.3284, 0.1581, 0.6119], ["Ga", 0.4906, 0.4917, 0.6142], ["Ga", 0.6633, 0.826, 0.6122], ["Ga", 0.505, 0.9961, 0.6129], ["Ga", 0.654, 0.3245, 0.6158], ["Ga", 0.8295, 0.6561, 0.6154], ["Ga", 0.8297, 0.1663, 0.6135], ["N", 0.1646, 0.664, 0.6007], ["N", 0.3325, 0.9901, 0.6009], ["N", 0.1605, 0.1604, 0.5986], ["N", 0.3259, 0.4963, 0.5994], ["N", 0.4993, 0.8283, 0.5983], ["N", 0.4917, 0.3275, 0.5988], ["N", 0.6641, 0.6573, 0.6005], ["N", 0.8295, 0.9977, 0.5999], ["N", 0.6649, 0.1653, 0.5988], ["N", 0.8278, 0.4907, 0.6006], ["N", 0.998, 0.8276, 0.602], ["N", 0.9977, 0.3287, 0.5987], ["Ga", 0.1667, 0.6669, 0.5574], ["Ga", 0.3332, 0.9979, 0.5574], ["Ga", 0.1659, 0.166, 0.5563], ["Ga", 0.3328, 0.4997, 0.5568], ["Ga", 0.5001, 0.833, 0.5562], ["Ga", 0.4997, 0.3329, 0.5568], ["Ga", 0.6665, 0.6648, 0.5573], ["Ga", 0.8331, 0.0004, 0.557], ["Ga", 0.6666, 0.1673, 0.5569], ["Ga", 0.8318, 0.4982, 0.5576], ["Ga", 0.0001, 0.8323, 0.5579], ["Ga", 0.9996, 0.3327, 0.5564], ["N", 0.0, 0.5, 0.5429], ["N", 0.1667, 0.8333, 0.5429], ["N", 0.0, 0.0, 0.5429], ["N", 0.1667, 0.3333, 0.5429], ["N", 0.3333, 0.6667, 0.5429], ["N", 0.3333, 0.1667, 0.5429], ["N", 0.5, 0.5, 0.5429], ["N", 0.6667, 0.8333, 0.5429], ["N", 0.5, 0.0, 0.5429], ["N", 0.6667, 0.3333, 0.5429], ["N", 0.8333, 0.6667, 0.5429], ["N", 0.8333, 0.1667, 0.5429], ["Ga", 0.0, 0.5, 0.5001], ["Ga", 0.1667, 0.8333, 0.5001], ["Ga", 0.0, 0.0, 0.5001], ["Ga", 0.1667, 0.3333, 0.5001], ["Ga", 0.3333, 0.6667, 0.5001], ["Ga", 0.3333, 0.1667, 0.5001], ["Ga", 0.5, 0.5, 0.5001], ["Ga", 0.6667, 0.8333, 0.5001], ["Ga", 0.5, 0.0, 0.5001], ["Ga", 0.6667, 0.3333, 0.5001], ["Ga", 0.8333, 0.6667, 0.5001], ["Ga", 0.8333, 0.1667, 0.5001], ["N", 0.1667, 0.6667, 0.4861], ["N", 0.3333, 1.0, 0.4861], ["N", 0.1667, 0.1667, 0.4861], ["N", 0.3333, 0.5, 0.4861], ["N", 0.5, 0.8333, 0.4861], ["N", 0.5, 0.3333, 0.4861], ["N", 0.6667, 0.6667, 0.4861], ["N", 0.8333, 1.0, 0.4861], ["N", 0.6667, 0.1667, 0.4861], ["N", 0.8333, 0.5, 0.4861], ["N", 0.0, 0.8333, 0.4861], ["N", 1.0, 0.3333, 0.4861], ["Ga", 0.1667, 0.6667, 0.4433], ["Ga", 0.3333, 1.0, 0.4433], ["Ga", 0.1667, 0.1667, 0.4433], ["Ga", 0.3333, 0.5, 0.4433], ["Ga", 0.5, 0.8333, 0.4433], ["Ga", 0.5, 0.3333, 0.4433], ["Ga", 0.6667, 0.6667, 0.4433], ["Ga", 0.8333, 1.0, 0.4433], ["Ga", 0.6667, 0.1667, 0.4433], ["Ga", 0.8333, 0.5, 0.4433], ["Ga", 0.0, 0.8333, 0.4433], ["Ga", 1.0, 0.3333, 0.4433], ["N", 0.0, 0.5, 0.4293], ["N", 0.1667, 0.8333, 0.4293], ["N", 0.0, 0.0, 0.4293], ["N", 0.1667, 0.3333, 0.4293], ["N", 0.3333, 0.6667, 0.4293], ["N", 0.3333, 0.1667, 0.4293], ["N", 0.5, 0.5, 0.4293], ["N", 0.6667, 0.8333, 0.4293], ["N", 0.5, 0.0, 0.4293], ["N", 0.6667, 0.3333, 0.4293], ["N", 0.8333, 0.6667, 0.4293], ["N", 0.8333, 0.1667, 0.4293], ["Ga", 0.0, 0.5, 0.3865], ["Ga", 0.1667, 0.8333, 0.3865], ["Ga", 0.0, 0.0, 0.3865], ["Ga", 0.1667, 0.3333, 0.3865], ["Ga", 0.3333, 0.6667, 0.3865], ["Ga", 0.3333, 0.1667, 0.3865], ["Ga", 0.5, 0.5, 0.3865], ["Ga", 0.6667, 0.8333, 0.3865], ["Ga", 0.5, 0.0, 0.3865], ["Ga", 0.6667, 0.3333, 0.3865], ["Ga", 0.8333, 0.6667, 0.3865], ["Ga", 0.8333, 0.1667, 0.3865], ["N", 0.1667, 0.6667, 0.3725], ["N", 0.3333, 1.0, 0.3725], ["N", 0.1667, 0.1667, 0.3725], ["N", 0.3333, 0.5, 0.3725], ["N", 0.5, 0.8333, 0.3725], ["N", 0.5, 0.3333, 0.3725], ["N", 0.6667, 0.6667, 0.3725], ["N", 0.8333, 1.0, 0.3725], ["N", 0.6667, 0.1667, 0.3725], ["N", 0.8333, 0.5, 0.3725], ["N", 0.0, 0.8333, 0.3725], ["N", 1.0, 0.3333, 0.3725], ["H", 0.3333, 1.0, 0.3502], ["H", 0.1667, 0.1667, 0.3502], ["H", 0.3333, 0.5, 0.3502], ["H", 0.5, 0.8333, 0.3502], ["H", 0.6667, 0.6667, 0.3502], ["H", 0.6667, 0.1667, 0.3502], ["H", 0.8333, 0.5, 0.3502], ["H", 0.0, 0.8333, 0.3502], ["H", 1.0, 0.3333, 0.3502], ["Ga", 0.0027, 0.5027, 0.0019], ["Ga", 0.1905, 0.8277, 0.9988], ["Ga", 0.0123, 0.0027, 0.9952], ["Ga", 0.1733, 0.3369, 0.9964], ["Ga", 0.3302, 0.6744, 0.0013], ["Ga", 0.3452, 0.175, 0.0016], ["Ga", 0.5055, 0.5062, 0.0013], ["Ga", 0.6633, 0.8362, 0.0027], ["Ga", 0.5138, 0.011, 0.0007], ["Ga", 0.6749, 0.3424, 0.0037], ["Ga", 0.842, 0.6809, 0.9979], ["Ga", 0.8434, 0.1744, 0.0001], ["N", 0.1624, 0.6612, 0.0178], ["N", 0.3429, 0.0053, 0.0127], ["N", 0.1736, 0.1695, 0.0133], ["N", 0.3377, 0.5072, 0.0123], ["N", 0.5006, 0.8407, 0.0161], ["N", 0.507, 0.3412, 0.0155], ["N", 0.6736, 0.6725, 0.0144], ["N", 0.8402, 0.0014, 0.012], ["N", 0.6761, 0.1751, 0.0151], ["N", 0.8396, 0.5126, 0.014], ["N", 0.0176, 0.8381, 0.0107], ["N", 0.0096, 0.3389, 0.0143], ["Ga", 0.1658, 0.6662, 0.0587], ["Ga", 0.3341, 0.0001, 0.0565], ["Ga", 0.1665, 0.1669, 0.0559], ["Ga", 0.3326, 0.5002, 0.056], ["Ga", 0.4997, 0.834, 0.0578], ["Ga", 0.5004, 0.3342, 0.0578], ["Ga", 0.6681, 0.6671, 0.0571], ["Ga", 0.8355, 0.0006, 0.0558], ["Ga", 0.6679, 0.1669, 0.0574], ["Ga", 0.8352, 0.5031, 0.057], ["Ga", 0.0029, 0.8346, 0.0551], ["Ga", 0.0021, 0.3342, 0.0567], ["N", 0.0, 0.5, 0.0708], ["N", 0.1667, 0.8333, 0.0708], ["N", 0.0, 0.0, 0.0708], ["N", 0.1667, 0.3333, 0.0708], ["N", 0.3333, 0.6667, 0.0708], ["N", 0.3333, 0.1667, 0.0708], ["N", 0.5, 0.5, 0.0708], ["N", 0.6667, 0.8333, 0.0708], ["N", 0.5, 0.0, 0.0708], ["N", 0.6667, 0.3333, 0.0708], ["N", 0.8333, 0.6667, 0.0708], ["N", 0.8333, 0.1667, 0.0708], ["Ga", 0.0, 0.5, 0.1136], ["Ga", 0.1667, 0.8333, 0.1136], ["Ga", 0.0, 0.0, 0.1136], ["Ga", 0.1667, 0.3333, 0.1136], ["Ga", 0.3333, 0.6667, 0.1136], ["Ga", 0.3333, 0.1667, 0.1136], ["Ga", 0.5, 0.5, 0.1136], ["Ga", 0.6667, 0.8333, 0.1136], ["Ga", 0.5, 0.0, 0.1136], ["Ga", 0.6667, 0.3333, 0.1136], ["Ga", 0.8333, 0.6667, 0.1136], ["Ga", 0.8333, 0.1667, 0.1136], ["N", 0.1667, 0.6667, 0.1276], ["N", 0.3333, 1.0, 0.1276], ["N", 0.1667, 0.1667, 0.1276], ["N", 0.3333, 0.5, 0.1276], ["N", 0.5, 0.8333, 0.1276], ["N", 0.5, 0.3333, 0.1276], ["N", 0.6667, 0.6667, 0.1276], ["N", 0.8333, 1.0, 0.1276], ["N", 0.6667, 0.1667, 0.1276], ["N", 0.8333, 0.5, 0.1276], ["N", 0.0, 0.8333, 0.1276], ["N", 1.0, 0.3333, 0.1276], ["Ga", 0.1667, 0.6667, 0.1704], ["Ga", 0.3333, 1.0, 0.1704], ["Ga", 0.1667, 0.1667, 0.1704], ["Ga", 0.3333, 0.5, 0.1704], ["Ga", 0.5, 0.8333, 0.1704], ["Ga", 0.5, 0.3333, 0.1704], ["Ga", 0.6667, 0.6667, 0.1704], ["Ga", 0.8333, 1.0, 0.1704], ["Ga", 0.6667, 0.1667, 0.1704], ["Ga", 0.8333, 0.5, 0.1704], ["Ga", 0.0, 0.8333, 0.1704], ["Ga", 1.0, 0.3333, 0.1704], ["N", 0.0, 0.5, 0.1844], ["N", 0.1667, 0.8333, 0.1844], ["N", 0.0, 0.0, 0.1844], ["N", 0.1667, 0.3333, 0.1844], ["N", 0.3333, 0.6667, 0.1844], ["N", 0.3333, 0.1667, 0.1844], ["N", 0.5, 0.5, 0.1844], ["N", 0.6667, 0.8333, 0.1844], ["N", 0.5, 0.0, 0.1844], ["N", 0.6667, 0.3333, 0.1844], ["N", 0.8333, 0.6667, 0.1844], ["N", 0.8333, 0.1667, 0.1844], ["Ga", 0.0, 0.5, 0.2273], ["Ga", 0.1667, 0.8333, 0.2273], ["Ga", 0.0, 0.0, 0.2273], ["Ga", 0.1667, 0.3333, 0.2273], ["Ga", 0.3333, 0.6667, 0.2273], ["Ga", 0.3333, 0.1667, 0.2273], ["Ga", 0.5, 0.5, 0.2273], ["Ga", 0.6667, 0.8333, 0.2273], ["Ga", 0.5, 0.0, 0.2273], ["Ga", 0.6667, 0.3333, 0.2273], ["Ga", 0.8333, 0.6667, 0.2273], ["Ga", 0.8333, 0.1667, 0.2273], ["N", 0.1667, 0.6667, 0.2413], ["N", 0.3333, 1.0, 0.2413], ["N", 0.1667, 0.1667, 0.2413], ["N", 0.3333, 0.5, 0.2413], ["N", 0.5, 0.8333, 0.2413], ["N", 0.5, 0.3333, 0.2413], ["N", 0.6667, 0.6667, 0.2413], ["N", 0.8333, 1.0, 0.2413], ["N", 0.6667, 0.1667, 0.2413], ["N", 0.8333, 0.5, 0.2413], ["N", 0.0, 0.8333, 0.2413], ["N", 1.0, 0.3333, 0.2413], ["H", 0.3333, 1.0, 0.2636], ["H", 0.1667, 0.1667, 0.2636], ["H", 0.3333, 0.5, 0.2636], ["H", 0.5, 0.8333, 0.2636], ["H", 0.6667, 0.6667, 0.2636], ["H", 0.6667, 0.1667, 0.2636], ["H", 0.8333, 0.5, 0.2636], ["H", 0.0, 0.8333, 0.2636], ["H", 1.0, 0.3333, 0.2636], ["Al", 0.0081, 0.6541, 0.8848], ["Al", 0.3252, 0.7722, 0.7721], ["O", 0.6345, 0.524, 0.8026], ["Al", 0.4622, 0.0262, 0.7248], ["N", 0.2682, 0.7433, 0.8112], ["O", 0.8487, 0.6328, 0.656], ["Al", 0.723, 0.3533, 0.8843], ["Al", 0.5893, 0.1268, 0.779], ["O", 0.3307, 0.3142, 0.7947], ["O", 0.5401, 0.5081, 0.96], ["O", 0.9472, 0.1778, 0.7957], ["O", 0.7161, 0.8544, 0.8021], ["O", 0.6635, 0.688, 0.7523], ["Ti", 0.0571, 0.264, 0.829], ["Al", 0.2219, 0.1698, 0.9446], ["O", 0.9923, 0.5147, 0.9596], ["Al", 0.8148, 0.904, 0.6749], ["Al", 0.4595, 0.8331, 0.9484], ["N", 0.854, 0.2079, 0.9596], ["O", 0.1295, 0.4314, 0.8526], ["O", 0.0128, 0.4832, 0.7502], ["Al", 0.2626, 0.5776, 0.8286], ["Al", 0.7666, 0.5966, 0.8295], ["O", 0.7252, 0.9731, 0.6952], ["N", 0.0355, 0.0176, 0.9531], ["O", 0.4284, 0.4424, 0.7465], ["O", 0.8096, 0.7776, 0.6996], ["O", 0.6978, 0.6846, 0.8513], ["O", 0.7651, 0.0111, 0.9182], ["O", 0.3831, 0.9971, 0.8554], ["O", 0.1869, 0.1065, 0.757], ["N", 0.0373, 0.2493, 0.9036], ["Ti", 0.1576, 0.1518, 0.6708], ["O", 0.1572, 0.6827, 0.7107], ["Al", 0.9501, 0.8542, 0.927], ["O", 0.4413, 0.5929, 0.8244], ["Al", 0.2658, 0.8324, 0.6895], ["O", 0.5528, 0.9929, 0.6519], ["N", 0.4502, 0.1812, 0.7464], ["O", 0.1183, 0.2867, 0.6535], ["Al", 0.7629, 0.6118, 0.7723], ["N", 0.7758, 0.2247, 0.7573], ["Al", 0.6479, 0.6832, 0.9475], ["O", 0.65, 0.9119, 0.8578], ["Al", 0.7857, 0.0185, 0.7861], ["O", 0.4978, 0.6677, 0.7011], ["O", 0.3154, 0.686, 0.862], ["Al", 0.5467, 0.3604, 0.945], ["Al", 0.4737, 0.1679, 0.843], ["O", 0.6452, 0.2088, 0.8585], ["Ti", 0.1133, 0.7874, 0.8045], ["N", 0.2862, 0.7542, 0.9672], ["N", 0.8947, 0.5552, 0.7072], ["O", 0.6027, 0.456, 0.7028], ["Al", 0.0968, 0.1269, 0.8859], ["O", 0.4704, 0.9497, 0.7603], ["Ti", 0.7054, 0.5986, 0.8882], ["Al", 0.7764, 0.1149, 0.7223], ["Al", 0.0012, 0.3377, 0.6729], ["Al", 0.6587, 0.1645, 0.6679], ["O", 0.2504, 0.0946, 0.6487], ["O", 0.9719, 0.9975, 0.655], ["Al", 0.4634, 0.4332, 0.8196], ["O", 0.2086, 0.5409, 0.92], ["N", 0.2652, 0.2219, 0.9068], ["Al", 0.9769, 0.1628, 0.9398], ["Al", 0.9746, 0.3184, 0.7699], ["O", 0.8865, 0.2168, 0.851], ["Al", 0.0479, 0.123, 0.7432], ["Al", 0.0224, 0.6755, 0.7367], ["Al", 0.1774, 0.5436, 0.728], ["O", 0.691, 0.3617, 0.9628], ["N", 0.8553, 0.0091, 0.7476], ["O", 0.2858, 0.976, 0.7098], ["Al", 0.7037, 0.093, 0.8447], ["N", 0.3281, 0.6136, 0.7546], ["Al", 0.9961, 0.6173, 0.6722], ["O", 0.5493, 0.0127, 0.9594], ["Al", 0.9914, 0.3469, 0.879], ["Al", 0.3528, 0.6405, 0.8958], ["Al", 0.4163, 0.351, 0.8865], ["Al", 0.5488, 0.8531, 0.6759], ["Al", 0.8409, 0.3617, 0.9463], ["O", 0.164, 0.427, 0.8], ["N", 0.5986, 0.4142, 0.906], ["O", 0.5815, 0.7792, 0.965], ["O", 0.6294, 0.1381, 0.7069], ["Al", 0.2804, 0.1213, 0.7238], ["O", 0.1218, 0.7341, 0.9143], ["O", 0.9141, 0.7461, 0.75], ["O", 0.1559, 0.7606, 0.7639], ["N", 0.4734, 0.8062, 0.911], ["Al", 0.4954, 0.3445, 0.6736], ["O", 0.1493, 0.7815, 0.6588], ["O", 0.9899, 0.9548, 0.8957], ["Al", 0.1507, 0.6391, 0.9401], ["O", 0.8796, 0.685, 0.9036], ["O", 0.9274, 0.4585, 0.89], ["Al", 0.5442, 0.373, 0.7388], ["O", 0.8325, 0.2082, 0.6534], ["O", 0.7765, 0.5091, 0.86], ["O", 0.4336, 0.8733, 0.7005], ["O", 0.1109, 0.1614, 0.8474], ["O", 0.0936, 0.7422, 0.8516], ["O", 0.3786, 0.4914, 0.8951], ["O", 0.187, 0.4605, 0.6953], ["O", 0.0862, 0.0825, 0.7075], ["Al", 0.4906, 0.6226, 0.7388], ["O", 0.9048, 0.2859, 0.7067], ["Al", 0.2768, 0.4138, 0.7704], ["Al", 0.6151, 0.7648, 0.8317], ["O", 0.3366, 0.2473, 0.6949], ["O", 0.6658, 0.8161, 0.6524], ["Al", 0.2853, 0.8219, 0.8501], ["O", 0.1118, 0.3058, 0.7499], ["N", 0.4427, 0.4573, 0.6539], ["O", 0.7287, 0.2542, 0.9162], ["O", 0.0152, 0.4877, 0.6538], ["O", 0.6707, 0.0686, 0.8064], ["N", 0.6015, 0.2833, 0.6551], ["Al", 0.8346, 0.3897, 0.7317], ["Al", 0.8189, 0.8289, 0.7372], ["Al", 0.6461, 0.8718, 0.8967], ["N", 0.457, 0.3249, 0.8499], ["O", 0.3877, 0.211, 0.9605], ["Ti", 0.3657, 0.5446, 0.6753], ["O", 0.6704, 0.7257, 0.9096], ["N", 0.1701, 0.3024, 0.9564], ["O", 0.2014, 0.9702, 0.8024], ["Al", 0.2168, 0.379, 0.9186], ["O", 0.8231, 0.7346, 0.9579], ["O", 0.7202, 0.4514, 0.7533], ["Al", 0.3253, 0.1435, 0.7838], ["Al", 0.7674, 0.5992, 0.6923], ["Al", 0.699, 0.1024, 0.9365], ["O", 0.8992, 0.667, 0.8032], ["O", 0.3755, 0.6909, 0.6536], ["O", 0.4832, 0.165, 0.8034]]}, "structure_after_r2scan": {"lattice_angstrom": [[9.567, 5.524, 0.0], [-9.567, 5.524, 0.0], [0.0, 0.0, 45.715]], "sites_fractional": [["Ga", 0.9934, 0.4923, 0.613], ["Ga", 0.1612, 0.8283, 0.6172], ["Ga", 0.9909, 0.9949, 0.614], ["Ga", 0.1576, 0.3259, 0.612], ["Ga", 0.3302, 0.6661, 0.6127], ["Ga", 0.3246, 0.1573, 0.6122], ["Ga", 0.4867, 0.4918, 0.6142], ["Ga", 0.6599, 0.8262, 0.6124], ["Ga", 0.5008, 0.9951, 0.6129], ["Ga", 0.6493, 0.3241, 0.6156], ["Ga", 0.8265, 0.656, 0.6158], ["Ga", 0.8256, 0.1661, 0.6136], ["N", 0.1607, 0.6638, 0.6007], ["N", 0.3289, 0.9898, 0.6009], ["N", 0.1569, 0.1605, 0.5986], ["N", 0.3222, 0.4963, 0.5993], ["N", 0.496, 0.8276, 0.5983], ["N", 0.4874, 0.3273, 0.5986], ["N", 0.6617, 0.658, 0.6007], ["N", 0.8262, 0.9978, 0.6], ["N", 0.661, 0.1646, 0.5988], ["N", 0.8249, 0.4909, 0.6007], ["N", 0.9946, 0.8277, 0.6021], ["N", 0.9939, 0.3288, 0.5989], ["Ga", 0.1661, 0.6668, 0.5575], ["Ga", 0.3327, 0.998, 0.5575], ["Ga", 0.1655, 0.1661, 0.5565], ["Ga", 0.3322, 0.4997, 0.5568], ["Ga", 0.4998, 0.833, 0.5563], ["Ga", 0.4991, 0.3329, 0.5568], ["Ga", 0.6664, 0.665, 0.5575], ["Ga", 0.8327, 0.0005, 0.5572], ["Ga", 0.6662, 0.1672, 0.5569], ["Ga", 0.8315, 0.4984, 0.5577], ["Ga", 0.9996, 0.8324, 0.5581], ["Ga", 0.9992, 0.3328, 0.5566], ["N", 0.0, 0.5, 0.5429], ["N", 0.1667, 0.8333, 0.5429], ["N", 0.0, 0.0, 0.5429], ["N", 0.1667, 0.3333, 0.5429], ["N", 0.3333, 0.6667, 0.5429], ["N", 0.3333, 0.1667, 0.5429], ["N", 0.5, 0.5, 0.5429], ["N", 0.6667, 0.8333, 0.5429], ["N", 0.5, 0.0, 0.5429], ["N", 0.6667, 0.3333, 0.5429], ["N", 0.8333, 0.6667, 0.5429], ["N", 0.8333, 0.1667, 0.5429], ["Ga", 0.0, 0.5, 0.5001], ["Ga", 0.1667, 0.8333, 0.5001], ["Ga", 0.0, 0.0, 0.5001], ["Ga", 0.1667, 0.3333, 0.5001], ["Ga", 0.3333, 0.6667, 0.5001], ["Ga", 0.3333, 0.1667, 0.5001], ["Ga", 0.5, 0.5, 0.5001], ["Ga", 0.6667, 0.8333, 0.5001], ["Ga", 0.5, 0.0, 0.5001], ["Ga", 0.6667, 0.3333, 0.5001], ["Ga", 0.8333, 0.6667, 0.5001], ["Ga", 0.8333, 0.1667, 0.5001], ["N", 0.1667, 0.6667, 0.4861], ["N", 0.3333, 1.0, 0.4861], ["N", 0.1667, 0.1667, 0.4861], ["N", 0.3333, 0.5, 0.4861], ["N", 0.5, 0.8333, 0.4861], ["N", 0.5, 0.3333, 0.4861], ["N", 0.6667, 0.6667, 0.4861], ["N", 0.8333, 1.0, 0.4861], ["N", 0.6667, 0.1667, 0.4861], ["N", 0.8333, 0.5, 0.4861], ["N", 0.0, 0.8333, 0.4861], ["N", 1.0, 0.3333, 0.4861], ["Ga", 0.1667, 0.6667, 0.4433], ["Ga", 0.3333, 1.0, 0.4433], ["Ga", 0.1667, 0.1667, 0.4433], ["Ga", 0.3333, 0.5, 0.4433], ["Ga", 0.5, 0.8333, 0.4433], ["Ga", 0.5, 0.3333, 0.4433], ["Ga", 0.6667, 0.6667, 0.4433], ["Ga", 0.8333, 1.0, 0.4433], ["Ga", 0.6667, 0.1667, 0.4433], ["Ga", 0.8333, 0.5, 0.4433], ["Ga", 0.0, 0.8333, 0.4433], ["Ga", 1.0, 0.3333, 0.4433], ["N", 0.0, 0.5, 0.4293], ["N", 0.1667, 0.8333, 0.4293], ["N", 0.0, 0.0, 0.4293], ["N", 0.1667, 0.3333, 0.4293], ["N", 0.3333, 0.6667, 0.4293], ["N", 0.3333, 0.1667, 0.4293], ["N", 0.5, 0.5, 0.4293], ["N", 0.6667, 0.8333, 0.4293], ["N", 0.5, 0.0, 0.4293], ["N", 0.6667, 0.3333, 0.4293], ["N", 0.8333, 0.6667, 0.4293], ["N", 0.8333, 0.1667, 0.4293], ["Ga", 0.0, 0.5, 0.3865], ["Ga", 0.1667, 0.8333, 0.3865], ["Ga", 0.0, 0.0, 0.3865], ["Ga", 0.1667, 0.3333, 0.3865], ["Ga", 0.3333, 0.6667, 0.3865], ["Ga", 0.3333, 0.1667, 0.3865], ["Ga", 0.5, 0.5, 0.3865], ["Ga", 0.6667, 0.8333, 0.3865], ["Ga", 0.5, 0.0, 0.3865], ["Ga", 0.6667, 0.3333, 0.3865], ["Ga", 0.8333, 0.6667, 0.3865], ["Ga", 0.8333, 0.1667, 0.3865], ["N", 0.1667, 0.6667, 0.3725], ["N", 0.3333, 1.0, 0.3725], ["N", 0.1667, 0.1667, 0.3725], ["N", 0.3333, 0.5, 0.3725], ["N", 0.5, 0.8333, 0.3725], ["N", 0.5, 0.3333, 0.3725], ["N", 0.6667, 0.6667, 0.3725], ["N", 0.8333, 1.0, 0.3725], ["N", 0.6667, 0.1667, 0.3725], ["N", 0.8333, 0.5, 0.3725], ["N", 0.0, 0.8333, 0.3725], ["N", 1.0, 0.3333, 0.3725], ["H", 0.3333, 1.0, 0.3502], ["H", 0.1667, 0.1667, 0.3502], ["H", 0.3333, 0.5, 0.3502], ["H", 0.5, 0.8333, 0.3502], ["H", 0.6667, 0.6667, 0.3502], ["H", 0.6667, 0.1667, 0.3502], ["H", 0.8333, 0.5, 0.3502], ["H", 0.0, 0.8333, 0.3502], ["H", 1.0, 0.3333, 0.3502], ["Ga", 0.0032, 0.5032, 0.0011], ["Ga", 0.1912, 0.8281, 0.9987], ["Ga", 0.0127, 0.0038, 0.995], ["Ga", 0.1739, 0.3364, 0.9961], ["Ga", 0.3307, 0.675, 0.0014], ["Ga", 0.3462, 0.1754, 0.0013], ["Ga", 0.5061, 0.506, 0.0012], ["Ga", 0.6638, 0.8365, 0.0028], ["Ga", 0.5148, 0.0111, 0.0009], ["Ga", 0.6779, 0.344, 0.0021], ["Ga", 0.8428, 0.6818, 0.998], ["Ga", 0.8446, 0.1785, 0.999], ["N", 0.1627, 0.6615, 0.0177], ["N", 0.3439, 0.0056, 0.0128], ["N", 0.1748, 0.1697, 0.0133], ["N", 0.3388, 0.5075, 0.0122], ["N", 0.5011, 0.8408, 0.0163], ["N", 0.5093, 0.3416, 0.015], ["N", 0.6741, 0.6727, 0.0145], ["N", 0.8406, 0.0037, 0.0116], ["N", 0.6773, 0.1769, 0.0147], ["N", 0.8408, 0.5135, 0.0138], ["N", 0.0183, 0.8392, 0.0107], ["N", 0.0109, 0.3403, 0.014], ["Ga", 0.1655, 0.6659, 0.0585], ["Ga", 0.3342, 0.0002, 0.0564], ["Ga", 0.1667, 0.1669, 0.0558], ["Ga", 0.3326, 0.5002, 0.0559], ["Ga", 0.4997, 0.834, 0.0579], ["Ga", 0.501, 0.3343, 0.0574], ["Ga", 0.6681, 0.6671, 0.057], ["Ga", 0.8357, 0.0014, 0.0555], ["Ga", 0.6683, 0.1677, 0.0571], ["Ga", 0.8352, 0.503, 0.0567], ["Ga", 0.0031, 0.8347, 0.055], ["Ga", 0.0022, 0.3346, 0.0563], ["N", 0.0, 0.5, 0.0708], ["N", 0.1667, 0.8333, 0.0708], ["N", 0.0, 0.0, 0.0708], ["N", 0.1667, 0.3333, 0.0708], ["N", 0.3333, 0.6667, 0.0708], ["N", 0.3333, 0.1667, 0.0708], ["N", 0.5, 0.5, 0.0708], ["N", 0.6667, 0.8333, 0.0708], ["N", 0.5, 0.0, 0.0708], ["N", 0.6667, 0.3333, 0.0708], ["N", 0.8333, 0.6667, 0.0708], ["N", 0.8333, 0.1667, 0.0708], ["Ga", 0.0, 0.5, 0.1136], ["Ga", 0.1667, 0.8333, 0.1136], ["Ga", 0.0, 0.0, 0.1136], ["Ga", 0.1667, 0.3333, 0.1136], ["Ga", 0.3333, 0.6667, 0.1136], ["Ga", 0.3333, 0.1667, 0.1136], ["Ga", 0.5, 0.5, 0.1136], ["Ga", 0.6667, 0.8333, 0.1136], ["Ga", 0.5, 0.0, 0.1136], ["Ga", 0.6667, 0.3333, 0.1136], ["Ga", 0.8333, 0.6667, 0.1136], ["Ga", 0.8333, 0.1667, 0.1136], ["N", 0.1667, 0.6667, 0.1276], ["N", 0.3333, 1.0, 0.1276], ["N", 0.1667, 0.1667, 0.1276], ["N", 0.3333, 0.5, 0.1276], ["N", 0.5, 0.8333, 0.1276], ["N", 0.5, 0.3333, 0.1276], ["N", 0.6667, 0.6667, 0.1276], ["N", 0.8333, 1.0, 0.1276], ["N", 0.6667, 0.1667, 0.1276], ["N", 0.8333, 0.5, 0.1276], ["N", 0.0, 0.8333, 0.1276], ["N", 1.0, 0.3333, 0.1276], ["Ga", 0.1667, 0.6667, 0.1704], ["Ga", 0.3333, 1.0, 0.1704], ["Ga", 0.1667, 0.1667, 0.1704], ["Ga", 0.3333, 0.5, 0.1704], ["Ga", 0.5, 0.8333, 0.1704], ["Ga", 0.5, 0.3333, 0.1704], ["Ga", 0.6667, 0.6667, 0.1704], ["Ga", 0.8333, 1.0, 0.1704], ["Ga", 0.6667, 0.1667, 0.1704], ["Ga", 0.8333, 0.5, 0.1704], ["Ga", 0.0, 0.8333, 0.1704], ["Ga", 1.0, 0.3333, 0.1704], ["N", 0.0, 0.5, 0.1844], ["N", 0.1667, 0.8333, 0.1844], ["N", 0.0, 0.0, 0.1844], ["N", 0.1667, 0.3333, 0.1844], ["N", 0.3333, 0.6667, 0.1844], ["N", 0.3333, 0.1667, 0.1844], ["N", 0.5, 0.5, 0.1844], ["N", 0.6667, 0.8333, 0.1844], ["N", 0.5, 0.0, 0.1844], ["N", 0.6667, 0.3333, 0.1844], ["N", 0.8333, 0.6667, 0.1844], ["N", 0.8333, 0.1667, 0.1844], ["Ga", 0.0, 0.5, 0.2273], ["Ga", 0.1667, 0.8333, 0.2273], ["Ga", 0.0, 0.0, 0.2273], ["Ga", 0.1667, 0.3333, 0.2273], ["Ga", 0.3333, 0.6667, 0.2273], ["Ga", 0.3333, 0.1667, 0.2273], ["Ga", 0.5, 0.5, 0.2273], ["Ga", 0.6667, 0.8333, 0.2273], ["Ga", 0.5, 0.0, 0.2273], ["Ga", 0.6667, 0.3333, 0.2273], ["Ga", 0.8333, 0.6667, 0.2273], ["Ga", 0.8333, 0.1667, 0.2273], ["N", 0.1667, 0.6667, 0.2413], ["N", 0.3333, 1.0, 0.2413], ["N", 0.1667, 0.1667, 0.2413], ["N", 0.3333, 0.5, 0.2413], ["N", 0.5, 0.8333, 0.2413], ["N", 0.5, 0.3333, 0.2413], ["N", 0.6667, 0.6667, 0.2413], ["N", 0.8333, 1.0, 0.2413], ["N", 0.6667, 0.1667, 0.2413], ["N", 0.8333, 0.5, 0.2413], ["N", 0.0, 0.8333, 0.2413], ["N", 1.0, 0.3333, 0.2413], ["H", 0.3333, 1.0, 0.2636], ["H", 0.1667, 0.1667, 0.2636], ["H", 0.3333, 0.5, 0.2636], ["H", 0.5, 0.8333, 0.2636], ["H", 0.6667, 0.6667, 0.2636], ["H", 0.6667, 0.1667, 0.2636], ["H", 0.8333, 0.5, 0.2636], ["H", 0.0, 0.8333, 0.2636], ["H", 1.0, 0.3333, 0.2636], ["Al", 0.0043, 0.6506, 0.8855], ["Al", 0.3204, 0.7718, 0.772], ["O", 0.6387, 0.5271, 0.8039], ["Al", 0.4527, 0.0288, 0.7249], ["N", 0.2665, 0.7437, 0.8113], ["O", 0.8441, 0.6324, 0.6563], ["Al", 0.711, 0.3441, 0.8847], ["Al", 0.589, 0.1188, 0.7797], ["O", 0.3419, 0.3182, 0.7933], ["O", 0.5407, 0.5065, 0.96], ["O", 0.9434, 0.1885, 0.796], ["O", 0.7352, 0.8547, 0.8043], ["O", 0.6542, 0.6896, 0.7528], ["Ti", 0.0581, 0.2768, 0.8292], ["Al", 0.2223, 0.1691, 0.9441], ["O", 0.9953, 0.5178, 0.9592], ["Al", 0.8055, 0.9028, 0.6754], ["Al", 0.4603, 0.832, 0.9486], ["N", 0.8567, 0.2152, 0.9585], ["O", 0.1162, 0.4408, 0.8532], ["O", 0.0006, 0.4788, 0.7506], ["Al", 0.2692, 0.5832, 0.8294], ["Al", 0.7741, 0.5941, 0.8304], ["O", 0.7157, 0.9705, 0.696], ["N", 0.035, 0.0185, 0.9527], ["O", 0.4188, 0.4438, 0.7447], ["O", 0.802, 0.7776, 0.7001], ["O", 0.7074, 0.6839, 0.8524], ["O", 0.7701, 0.0109, 0.9198], ["O", 0.3795, 0.9963, 0.8547], ["O", 0.1804, 0.1091, 0.7573], ["N", 0.0385, 0.2499, 0.9036], ["Ti", 0.1491, 0.1499, 0.6706], ["O", 0.1447, 0.6769, 0.7101], ["Al", 0.9443, 0.8586, 0.9268], ["O", 0.4518, 0.6004, 0.8258], ["Al", 0.2557, 0.8309, 0.6901], ["O", 0.5445, 0.9905, 0.652], ["N", 0.439, 0.1818, 0.7448], ["O", 0.11, 0.285, 0.6534], ["Al", 0.7572, 0.6129, 0.7731], ["N", 0.7618, 0.2224, 0.7565], ["Al", 0.6472, 0.6819, 0.9481], ["O", 0.656, 0.9125, 0.8586], ["Al", 0.7923, 0.015, 0.788], ["O", 0.4915, 0.6709, 0.7007], ["O", 0.3197, 0.6898, 0.8624], ["Al", 0.5476, 0.359, 0.9445], ["Al", 0.4715, 0.1663, 0.8419], ["O", 0.6423, 0.2073, 0.8573], ["Ti", 0.1135, 0.7877, 0.8044], ["N", 0.2872, 0.7544, 0.9672], ["N", 0.8844, 0.5529, 0.7076], ["O", 0.5946, 0.4551, 0.7022], ["Al", 0.0956, 0.1295, 0.8854], ["O", 0.465, 0.9501, 0.76], ["Ti", 0.7108, 0.6007, 0.8891], ["Al", 0.7652, 0.1132, 0.7223], ["Al", 0.992, 0.3342, 0.6732], ["Al", 0.6488, 0.1623, 0.6676], ["O", 0.2379, 0.0887, 0.6482], ["O", 0.9619, 0.9958, 0.6551], ["Al", 0.4655, 0.4351, 0.8197], ["O", 0.214, 0.5416, 0.9205], ["N", 0.2656, 0.2219, 0.9062], ["Al", 0.9748, 0.1618, 0.9394], ["Al", 0.9529, 0.3073, 0.7673], ["O", 0.8828, 0.2185, 0.8521], ["Al", 0.0426, 0.1254, 0.7434], ["Al", 0.013, 0.6727, 0.7373], ["Al", 0.1674, 0.5391, 0.7286], ["O", 0.697, 0.3669, 0.9613], ["N", 0.8507, 0.0107, 0.7486], ["O", 0.2723, 0.9727, 0.7102], ["Al", 0.7037, 0.0917, 0.8452], ["N", 0.3209, 0.6142, 0.7544], ["Al", 0.9915, 0.6157, 0.6734], ["O", 0.551, 0.0103, 0.9602], ["Al", 0.9857, 0.3451, 0.8804], ["Al", 0.3563, 0.6424, 0.8961], ["Al", 0.4165, 0.3511, 0.8858], ["Al", 0.5392, 0.8512, 0.6765], ["Al", 0.8473, 0.3695, 0.9416], ["O", 0.1876, 0.4336, 0.8033], ["N", 0.5985, 0.4142, 0.9055], ["O", 0.5803, 0.7767, 0.9654], ["O", 0.6199, 0.1373, 0.7063], ["Al", 0.2689, 0.1207, 0.7234], ["O", 0.1279, 0.7313, 0.9129], ["O", 0.9057, 0.7451, 0.7503], ["O", 0.1502, 0.757, 0.7637], ["N", 0.479, 0.8075, 0.9113], ["Al", 0.487, 0.3438, 0.6733], ["O", 0.1428, 0.78, 0.6588], ["O", 0.9862, 0.9569, 0.8951], ["Al", 0.1534, 0.639, 0.9398], ["O", 0.8843, 0.6888, 0.9052], ["O", 0.9186, 0.4484, 0.8974], ["Al", 0.5337, 0.3732, 0.7384], ["O", 0.8237, 0.2073, 0.6535], ["O", 0.7941, 0.5131, 0.8617], ["O", 0.4237, 0.8735, 0.7006], ["O", 0.1124, 0.1736, 0.8472], ["O", 0.0907, 0.7383, 0.8521], ["O", 0.3795, 0.4916, 0.8942], ["O", 0.1803, 0.4586, 0.6958], ["O", 0.0786, 0.0841, 0.7078], ["Al", 0.4824, 0.6247, 0.7385], ["O", 0.8995, 0.2811, 0.7072], ["Al", 0.2753, 0.4137, 0.7709], ["Al", 0.6247, 0.7651, 0.8329], ["O", 0.3263, 0.2445, 0.6937], ["O", 0.6574, 0.8162, 0.6526], ["Al", 0.2815, 0.8205, 0.8507], ["O", 0.1055, 0.3088, 0.751], ["N", 0.4343, 0.4568, 0.6536], ["O", 0.7106, 0.2393, 0.9154], ["O", 0.008, 0.4856, 0.6543], ["O", 0.6702, 0.0595, 0.8067], ["N", 0.5894, 0.2791, 0.6544], ["Al", 0.8189, 0.3901, 0.7321], ["Al", 0.8109, 0.8289, 0.7378], ["Al", 0.6524, 0.8744, 0.8976], ["N", 0.4602, 0.3253, 0.8495], ["O", 0.3882, 0.2094, 0.9602], ["Ti", 0.3577, 0.5439, 0.6755], ["O", 0.6763, 0.7273, 0.9103], ["N", 0.1728, 0.3022, 0.9563], ["O", 0.2028, 0.9702, 0.8012], ["Al", 0.2187, 0.3788, 0.9183], ["O", 0.8229, 0.7373, 0.9584], ["O", 0.7084, 0.4518, 0.7533], ["Al", 0.3268, 0.1455, 0.7826], ["Al", 0.7602, 0.5994, 0.6923], ["Al", 0.6981, 0.1016, 0.937], ["O", 0.9012, 0.6633, 0.803], ["O", 0.366, 0.6876, 0.6536], ["O", 0.4837, 0.1624, 0.8023]]}, "definitions": "The barrier for holes is the channel's valence edge less the insulator's, and that for electrons is the insulator's conduction edge less the channel's. By our own rule, the glass's valence edge passes over one filled level for every 20 anions, which in oxides usually puts it 0.2 to 0.7 eV under the highest, and with nitrogen can put it further. Its conduction edge passes over up to as many empty levels that are spread over fewer than ten atoms.", "run_times": ["r²SCAN and HSE06 on the channel's crystal (4 atoms): 11 s on 16 vCPUs (Intel Xeon).", "melt, quench and vibrations of the glass with PET-MAD, 6 runs (123 atoms): 1,137 to 3,068 s each on 4 vCPUs (AMD EPYC, Intel Xeon).", "r²SCAN relaxation of the glass in the DFT code, 6 runs (123 atoms): 226 to 616 s each on 16 vCPUs (Intel Xeon).", "levels of the glass in the DFT code, once with HSE06 and twice with dielectric-dependent PBE0, 6 runs (123 atoms): 211 to 908 s each on 16 vCPUs (Intel Xeon).", "melt and quench of the insulator on the channel with PET-MAD, 10 runs (306 atoms): 1,052 to 1,676 s each on 16 vCPUs (AMD EPYC, Intel Xeon).", "r²SCAN relaxation of the stack in the DFT code, 10 runs (396 atoms): 310 to 916 s each on 16 vCPUs (AMD EPYC, Intel Xeon)."]}